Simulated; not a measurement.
{"material": "amorphous Ta₀.₆Si₀.₄O₁.₄N₀.₆ on 4H-SiC", "family": "amorphous insulators on GaN and silicon carbide", "design": {"channel": "4H-SiC", "host": "Ta", "guest": "Si", "share": 0.4, "nitrogen": 0.3}, "what": "one cell of amorphous Ta₀.₆Si₀.₄O₁.₄N₀.₆", "formula": "Ta21N21O49Si14", "method": "Quenched from the melt with the learned potential PET-MAD, which also gave the vibrations, and relaxed with its cell in r²SCAN (our DFT code). The gap with vibrations is from one snapshot, so its difference from the gap at rest is noisy. A gap is at Γ. It passes over one filled level for every 20 anions, and up to as many empty ones that are spread over fewer than ten atoms. The optical permittivity is from r²SCAN in VASP.", "check_against_measurements": {"summary": "Barriers for holes were compared with 18 photoemission values from three groups, mostly of simple oxides on GaN. A change of insulator within one group's values was 0.63 eV off, against 1.03 eV for predicting no change, but among the metal oxides alone it was hardly better than predicting no change. Barriers for electrons failed the same check (1.6 eV off, no better than no change), and oxynitrides, the interface's own dipole and the other properties are unchecked.", "properties": {"barrier for holes": {"bar": "missed, with an error in a change of 0.63 eV, where 0.5 was allowed and predicting no change gives 1.03", "least_change_taken_as_resolved": "0.65 eV"}}, "failed": {"barrier for electrons": "an error in a change of 1.63 eV, against a bar of 0.50 and 1.60 for predicting no change"}}, "known_limit": "Against 12 measured cases on GaN and SiC, ten of this method's conduction edges were within about 0.8 eV, as often high as low. MgO's was about 3 eV too low, and that of an oxide of Al and Ti 1.5 eV too high. So a change in the barrier for electrons between insulators was no better than predicting none.", "caveats": ["By our own rule, a cell is partly crystallised if its cations' strongest Bragg peak is over half a perfect crystal's. Glassy ones have 0.15 to 0.4 of it, and some lie between.", "The hybrid's gaps of these glasses can miss those of real films by about 2 eV either way. Silica's is 9.9 eV against a measured 8.9 (Afanas'ev and Stesmans, 2000), and MgO's barriers on GaN are 2.3 eV for holes and 0.1 for electrons, against a measured 1.2 and 2.8 (Supardan and colleagues, 2019)."], "quench_ps": 13.8, "partly_crystallised": false, "density_g_cm3": 5.821, "optical_permittivity_zz": 3.819, "gap_ev": {"r2scan": 3.151, "hse06": 4.011, "dielectric_dependent_pbe0": 4.857, "dielectric_dependent_pbe0_with_vibrations": 4.669}, "cations": {"Si": {"anions_around": 4.0, "median_bond_angstrom": 1.641}, "Ta": {"anions_around": 5.381, "median_bond_angstrom": 1.976}}, "largest_force_left_ev_angstrom": 0.027, "structure_from_learned_potential": {"lattice_angstrom": [[11.498, 0.0, 0.0], [0.0, 11.498, 0.0], [0.0, 0.0, 11.498]], "sites_fractional": [["O", 0.0607, 0.9054, 0.25], ["O", 0.4883, 0.0095, 0.1363], ["O", 0.9007, 0.2591, 0.7447], ["O", 0.7938, 0.9523, 0.0799], ["O", 0.5339, 0.096, 0.8376], ["O", 0.2946, 0.9249, 0.6322], ["Si", 0.1216, 0.545, 0.5644], ["Ta", 0.607, 0.6982, 0.0145], ["Ta", 0.2275, 0.0208, 0.8858], ["Si", 0.6332, 0.2824, 0.2355], ["Si", 0.948, 0.7137, 0.5681], ["Si", 0.8626, 0.5821, 0.9252], ["Ta", 0.7158, 0.8094, 0.411], ["N", 0.0476, 0.4789, 0.6802], ["O", 0.9442, 0.005, 0.6266], ["O", 0.745, 0.896, 0.754], ["Ta", 0.9253, 0.8646, 0.1666], ["N", 0.2065, 0.604, 0.2606], ["O", 0.8653, 0.0413, 0.8852], ["Ta", 0.9465, 0.0991, 0.7531], ["O", 0.3604, 0.4912, 0.0961], ["O", 0.848, 0.5234, 0.0576], ["Ta", 0.0681, 0.575, 0.1638], ["Si", 0.408, 0.8439, 0.6484], ["O", 0.862, 0.7727, 0.4794], ["O", 0.3746, 0.9507, 0.9324], ["N", 0.7737, 0.7025, 0.9244], ["O", 0.5239, 0.9157, 0.6825], ["O", 0.2656, 0.3756, 0.2744], ["O", 0.1107, 0.2699, 0.0942], ["Ta", 0.4908, 0.4352, 0.0176], ["Ta", 0.1916, 0.9792, 0.3313], ["O", 0.9591, 0.0956, 0.139], ["Ta", 0.3429, 0.218, 0.2942], ["O", 0.7977, 0.5398, 0.3019], ["O", 0.6559, 0.1078, 0.0075], ["N", 0.362, 0.0505, 0.3595], ["O", 0.2125, 0.6396, 0.618], ["Si", 0.362, 0.2769, 0.7906], ["O", 0.3391, 0.239, 0.1262], ["O", 0.7383, 0.195, 0.1962], ["N", 0.3903, 0.3446, 0.9208], ["O", 0.8025, 0.8651, 0.2827], ["Ta", 0.1146, 0.489, 0.8421], ["O", 0.8769, 0.6437, 0.6693], ["O", 0.3093, 0.1536, 0.8252], ["N", 0.303, 0.8495, 0.2584], ["Si", 0.8171, 0.6002, 0.1778], ["N", 0.8485, 0.4665, 0.8231], ["N", 0.1745, 0.1283, 0.2618], ["Si", 0.5991, 0.1859, 0.7528], ["N", 0.1569, 0.0514, 0.0233], ["O", 0.6891, 0.9188, 0.529], ["Ta", 0.0859, 0.7719, 0.9311], ["N", 0.1561, 0.8687, 0.8159], ["O", 0.685, 0.2811, 0.8127], ["O", 0.8222, 0.4508, 0.5695], ["N", 0.4869, 0.2643, 0.6986], ["N", 0.5598, 0.5609, 0.9399], ["N", 0.4194, 0.5416, 0.6362], ["Si", 0.3207, 0.6232, 0.7081], ["N", 0.6158, 0.8631, 0.9551], ["N", 0.1081, 0.0784, 0.7565], ["O", 0.3777, 0.7457, 0.7472], ["O", 0.1935, 0.4691, 0.4699], ["O", 0.5113, 0.2247, 0.2773], ["Ta", 0.4262, 0.368, 0.5804], ["Ta", 0.4921, 0.6068, 0.494], ["Ta", 0.1233, 0.9398, 0.6512], ["Ta", 0.7892, 0.8727, 0.9159], ["N", 0.1886, 0.7359, 0.0582], ["O", 0.2928, 0.3553, 0.6932], ["Si", 0.2596, 0.4954, 0.3468], ["Ta", 0.8063, 0.1294, 0.0623], ["N", 0.954, 0.8485, 0.9915], ["Si", 0.896, 0.5032, 0.6813], ["O", 0.0126, 0.4604, 0.2441], ["Si", 0.817, 0.3202, 0.8435], ["O", 0.1406, 0.4919, 0.0335], ["N", 0.566, 0.4433, 0.5067], ["O", 0.4612, 0.7242, 0.1027], ["Si", 0.6577, 0.9561, 0.6608], ["O", 0.1374, 0.9799, 0.4825], ["O", 0.6727, 0.0984, 0.6674], ["Ta", 0.5257, 0.0006, 0.9722], ["N", 0.0078, 0.6195, 0.8985], ["O", 0.2537, 0.5696, 0.8238], ["O", 0.846, 0.2656, 0.9711], ["O", 0.0219, 0.6165, 0.4953], ["O", 0.5683, 0.8545, 0.3372], ["O", 0.0383, 0.8009, 0.6263], ["Ta", 0.3055, 0.7086, 0.1632], ["O", 0.4399, 0.7633, 0.5341], ["O", 0.3649, 0.2871, 0.4522], ["O", 0.5997, 0.3667, 0.1249], ["Ta", 0.4448, 0.9384, 0.2737], ["Ta", 0.7185, 0.4814, 0.4409], ["Si", 0.0979, 0.1338, 0.1302], ["N", 0.9352, 0.6936, 0.1814], ["N", 0.6549, 0.6492, 0.4489], ["O", 0.1607, 0.3398, 0.8877], ["O", 0.693, 0.6654, 0.1519], ["O", 0.6923, 0.3493, 0.3436], ["O", 0.3886, 0.5552, 0.3761], ["Ta", 0.2447, 0.3516, 0.0423]]}, "structure_after_r2scan": {"lattice_angstrom": [[11.624, -0.07, 0.014], [-0.07, 11.576, -0.319], [0.014, -0.319, 11.183]], "sites_fractional": [["O", 0.0633, 0.9089, 0.2488], ["O", 0.5131, 0.0147, 0.1262], ["O", 0.9005, 0.2533, 0.7398], ["O", 0.7998, 0.9503, 0.0945], ["O", 0.5292, 0.1434, 0.8849], ["O", 0.3046, 0.9232, 0.6445], ["Si", 0.115, 0.5431, 0.5543], ["Ta", 0.6189, 0.7063, 0.0206], ["Ta", 0.232, 0.0184, 0.8872], ["Si", 0.6242, 0.2872, 0.2204], ["Si", 0.943, 0.7102, 0.5686], ["Si", 0.86, 0.5832, 0.9361], ["Ta", 0.7071, 0.802, 0.412], ["N", 0.0465, 0.4798, 0.6743], ["O", 0.9541, 0.0023, 0.6289], ["O", 0.7545, 0.8999, 0.7542], ["Ta", 0.9253, 0.8597, 0.1751], ["N", 0.1984, 0.6101, 0.2548], ["O", 0.9037, 0.0355, 0.8942], ["Ta", 0.9644, 0.1021, 0.7572], ["O", 0.3941, 0.5485, 0.1214], ["O", 0.8232, 0.5211, 0.06], ["Ta", 0.0669, 0.5817, 0.1451], ["Si", 0.4109, 0.8384, 0.6646], ["O", 0.8438, 0.7591, 0.491], ["O", 0.3816, 0.9515, 0.9189], ["N", 0.7766, 0.7057, 0.9355], ["O", 0.5263, 0.9109, 0.712], ["O", 0.2615, 0.3815, 0.2391], ["O", 0.1038, 0.2516, 0.0817], ["Ta", 0.4876, 0.459, 0.023], ["Ta", 0.204, 0.978, 0.3257], ["O", 0.9568, 0.1001, 0.1435], ["Ta", 0.3405, 0.2093, 0.2853], ["O", 0.8023, 0.5386, 0.3094], ["O", 0.7038, 0.0518, 0.9456], ["N", 0.3706, 0.0481, 0.3296], ["O", 0.2087, 0.6379, 0.6098], ["Si", 0.3574, 0.2824, 0.7997], ["O", 0.3336, 0.2232, 0.1138], ["O", 0.7114, 0.1895, 0.1605], ["N", 0.3742, 0.369, 0.9294], ["O", 0.8032, 0.8659, 0.2971], ["Ta", 0.1088, 0.4818, 0.8449], ["O", 0.8869, 0.6465, 0.6832], ["O", 0.3031, 0.1671, 0.8536], ["N", 0.3024, 0.8416, 0.2635], ["Si", 0.8121, 0.6017, 0.1862], ["N", 0.8557, 0.4668, 0.825], ["N", 0.1732, 0.1301, 0.2661], ["Si", 0.592, 0.1978, 0.7707], ["N", 0.1585, 0.0304, 0.0305], ["O", 0.6785, 0.9152, 0.5354], ["Ta", 0.0893, 0.7727, 0.9325], ["N", 0.1551, 0.867, 0.8128], ["O", 0.6861, 0.2971, 0.8112], ["O", 0.8163, 0.455, 0.5705], ["N", 0.4805, 0.2645, 0.7069], ["N", 0.5599, 0.5733, 0.9378], ["N", 0.4086, 0.5345, 0.6355], ["Si", 0.3111, 0.6205, 0.7069], ["N", 0.6171, 0.8554, 0.9486], ["N", 0.1249, 0.0793, 0.7538], ["O", 0.3711, 0.7407, 0.7569], ["O", 0.1801, 0.4658, 0.45], ["O", 0.5052, 0.2355, 0.268], ["Ta", 0.4218, 0.3644, 0.5828], ["Ta", 0.4838, 0.5994, 0.4917], ["Ta", 0.131, 0.935, 0.6482], ["Ta", 0.7911, 0.8826, 0.9211], ["N", 0.1952, 0.7389, 0.053], ["O", 0.2878, 0.3479, 0.6953], ["Si", 0.2505, 0.4975, 0.329], ["Ta", 0.8177, 0.1237, 0.0517], ["N", 0.9565, 0.8434, 0.996], ["Si", 0.8983, 0.505, 0.6816], ["O", 0.0085, 0.4609, 0.2072], ["Si", 0.8205, 0.3216, 0.8408], ["O", 0.1735, 0.4916, 0.0331], ["N", 0.5582, 0.4399, 0.5039], ["O", 0.471, 0.7698, 0.1226], ["Si", 0.6555, 0.9547, 0.6729], ["O", 0.1595, 0.9787, 0.4832], ["O", 0.6561, 0.0954, 0.6896], ["Ta", 0.5313, 0.9982, 0.9612], ["N", 0.0105, 0.6081, 0.9353], ["O", 0.2415, 0.5699, 0.8208], ["O", 0.8473, 0.263, 0.9676], ["O", 0.0124, 0.6104, 0.4899], ["O", 0.5637, 0.8589, 0.342], ["O", 0.0387, 0.8023, 0.6118], ["Ta", 0.3098, 0.7019, 0.1588], ["O", 0.4451, 0.7571, 0.5452], ["O", 0.3518, 0.2911, 0.4447], ["O", 0.5935, 0.378, 0.1186], ["Ta", 0.4531, 0.9187, 0.2476], ["Ta", 0.7126, 0.479, 0.4397], ["Si", 0.097, 0.1235, 0.1342], ["N", 0.9312, 0.6923, 0.1857], ["N", 0.6427, 0.6409, 0.4421], ["O", 0.1373, 0.3337, 0.8836], ["O", 0.6918, 0.6749, 0.1729], ["O", 0.6961, 0.3463, 0.3316], ["O", 0.3784, 0.5523, 0.3701], ["Ta", 0.2351, 0.3371, 0.0458]]}, "run_times": ["r²SCAN and HSE06 on the channel's crystal in our DFT code (8 atoms): 8 s on 16 vCPUs (Intel Xeon).", "melt, quench and vibrations of the glass with PET-MAD, 6 runs (105 atoms): 1,956 to 2,543 s each on 4 vCPUs (AMD EPYC).", "r²SCAN relaxation of the glass in our DFT code, 6 runs (105 atoms): 209 to 774 s each on 16 vCPUs (Intel Xeon).", "levels of the glass in our DFT code, once with HSE06 and twice with dielectric-dependent PBE0, 6 runs (105 atoms): 257 to 499 s each on 16 vCPUs (Intel Xeon).", "melt and quench of the insulator on the channel with PET-MAD, 10 runs (283 atoms): 594 to 4,422 s each on 16 vCPUs (AMD EPYC, Intel Xeon).", "r²SCAN relaxation of the stack in our DFT code, 10 runs (379 atoms): 228 to 555 s each on 16 vCPUs (Intel Xeon)."]}